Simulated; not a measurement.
{"formula": "C4H9CaCl2N3O11", "space_group": "P-1", "property": "Bader charges", "method": {"name": "r²SCAN+rVV10, with Bader's analysis of the density", "program": "our DFT code", "known_error": "In our tests on over 100 crystals, our DFT code's and VASP's mean charges of an element differed by 0.01 e in the median, and by about 0.3 e at most, in perchlorates, where our DFT code's match a calculation with all the electrons."}, "notes": ["Sites are numbered by element in the order of the structure's list, and are given only where an element's atoms differ by 0.05 e or more.", "A Bader charge is not an oxidation state: in a salt it's usually smaller, and in an alloy it also counts how the atoms share the space.", "Our own script averages the atoms' charges, and gives any maximum of the density on a bond between two like atoms of a non-metal or metalloid to those atoms.", "The remaining notes are on the crystal's structure and ground state.", "In a crystal of molecules, the gap in r²SCAN+rVV10 was typically 35 to 45% narrower than by G₀W₀ in our tests."], "structure": {"cell": {"a": 6.835, "b": 9.754, "c": 10.332, "alpha": 62.86, "beta": 85.05, "gamma": 85.91}, "sites": [["Ca", "2i", 0.0197, 0.1162, 0.1112], ["C", "2i", 0.118, 0.2568, 0.7976], ["C", "2i", 0.2336, 0.4704, 0.8062], ["C", "2i", 0.2234, 0.4693, 0.5777], ["C", "2i", 0.2702, 0.5448, 0.6521], ["O", "2i", 0.0551, 0.1217, 0.8641], ["O", "2i", 0.1167, 0.2111, 0.4327], ["O", "2i", 0.1733, 0.891, 0.6837], ["O", "2i", 0.1585, 0.2931, 0.1783], ["O", "2i", 0.1953, 0.9157, 0.3487], ["O", "2i", 0.2572, 0.4515, 0.2754], ["O", "2i", 0.2967, 0.7854, 0.9819], ["O", "2i", 0.3715, 0.0191, 0.1216], ["O", "2i", 0.3729, 0.7474, 0.2681], ["O", "2i", 0.4352, 0.2178, 0.3207], ["O", "2i", 0.4553, 0.0994, 0.6613], ["N", "2i", 0.1572, 0.3294, 0.8749], ["N", "2i", 0.1441, 0.328, 0.6493], ["N", "2i", 0.2749, 0.5374, 0.8865], ["H", "2i", 0.1173, 0.2689, 0.5934], ["H", "2i", 0.1077, 0.8823, 0.6085], ["H", "2i", 0.2451, 0.4829, 0.9954], ["H", "2i", 0.2465, 0.5145, 0.4608], ["H", "2i", 0.3248, 0.6454, 0.839], ["H", "2i", 0.2855, 0.9542, 0.6367], ["H", "2i", 0.3091, 0.7477, 0.0856], ["H", "2i", 0.3343, 0.6567, 0.5977], ["H", "2i", 0.4075, 0.8521, 0.9373], ["Cl", "2i", 0.2444, 0.2937, 0.3033], ["Cl", "2i", 0.3732, 0.8936, 0.2716]], "relaxed_in": "r²SCAN+rVV10", "starting_structure": "a measured one from the Crystallography Open Database"}, "values": {"mean_charges_e": {"Ca": 1.68, "C": 0.9, "O": -1.11, "N": -1.33, "H": 0.48, "Cl": 3.32}, "charges_of_unlike_sites_e": {"C1": 1.95, "C2": 1.18, "C3": 0.42, "C4": 0.06, "O1": -1.32, "O2": -1.05, "O3": -1.23, "O4": -1.08, "O5": -1.04, "O6": -1.06, "O7": -1.24, "O8": -1.02, "O9": -1.05, "O10": -1.06, "O11": -1.07, "H1": 0.51, "H2": 0.63, "H3": 0.48, "H4": 0.16, "H5": 0.49, "H6": 0.63, "H7": 0.63, "H8": 0.11, "H9": 0.63, "Cl1": 3.35, "Cl2": 3.3}, "mean_basin_volumes_Å3": {"Ca": 11.8, "C": 8.0, "O": 16.1, "N": 15.3, "H": 3.0, "Cl": 5.4}}, "ground_state": {"method": "r²SCAN+rVV10", "program": "our DFT code", "energy_above_hull_meV_per_atom": 613, "magnetic_order": "none"}, "notes_on_the_results": {"notes": ["The remaining notes are on the crystal's structure and ground state.", "Its volume ends 7% smaller than in the measured structure from which it began. The calculation leaves out thermal and zero-point expansion."]}, "run_times": {"this_property": ["Our DFT code, r²SCAN+rVV10 single point with Bader charges (60 atoms, 72 k-points): 38 s on 16 vCPUs (AMD EPYC)."]}}